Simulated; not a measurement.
{"formula": "GaPSe4", "space_group": "C222_1", "property": "relaxed structure and formation energy", "method": {"name": "r²SCAN+rVV10", "program": "dft"}, "notes": ["A learned potential took the relaxation's first steps, and DFT finished it. No distortion of lower symmetry was looked for, except any that an order of spins or orbitals brings, so the crystal may be unstable against one.", "The hull is built from a list of measured and predicted phases of these elements, in the same method. Most of those were relaxed by a learned potential and then loosely by DFT, which in a few left the potential's cell as it was.", "A label such as Se1 counts that element's sites, in the structure's order.", "The gap in r²SCAN+rVV10 is typically 20 to 30% too narrow, by our tests."], "structure": {"cell": {"a": 8.582, "b": 8.663, "c": 8.247}, "sites": [["Ga", "4a", 0.1717, 0, 0], ["P", "4b", 0, 0.3379, 0.25], ["Se", "8c", 0.0226, 0.2102, 0.4797], ["Se", "8c", 0.2119, 0.4882, 0.2358]], "relaxed_in": "r²SCAN+rVV10", "before_relaxation": {"source": "a calculated one from the Alexandria database", "space_group": "C222_1", "cell": {"a": 8.754, "b": 8.879, "c": 8.511}, "sites": [["Ga", "4a", 0.1767, 0, 0], ["P", "4b", 0, 0.3314, 0.25], ["Se", "8c", 0.0219, 0.2035, 0.4736], ["Se", "8c", 0.2107, 0.4791, 0.2385]]}}, "values": {"formation_energy_eV_per_atom": -0.296, "energy_above_hull_meV_per_atom": 51, "cohesive_energy_eV_per_atom": 3.19, "band_gap_eV": 1.32, "gap_is_direct": false, "least_direct_gap_eV": 1.8, "density_g_per_cm3": 4.51, "volume_Å3_per_atom": 25.55, "magnetic_order": "none", "dimensions_of_bonding": 3, "is_polar": false, "nearest_neighbours_Å": {"P–Se": 2.2, "Ga–Se": 2.4}, "neighbours": {"Ga": "4 Se (2 at 2.40 and 2 at 2.47 Å) [GaSe₄, with angles of 95, 104, 108 and 131°]", "P": "4 Se (2 at 2.20 and 2 at 2.24 Å)", "Se1": "1 P at 2.20 Å and 1 Ga at 2.47 Å (P–Se–Ga 112°)", "Se2": "1 P at 2.24 Å and 1 Ga at 2.40 Å (P–Se–Ga 108°)"}, "lowest_mixture_of_other_formulas": [{"formula": "Ga2Se3", "space_group": "Cc", "share_of_atoms": 0.417, "formation_energy_eV_per_atom": -0.694, "structure_is_from": "the Materials Project"}, {"formula": "P2Se7", "space_group": "P-1", "share_of_atoms": 0.375, "formation_energy_eV_per_atom": -0.041, "structure_is_by_analogy": true}, {"formula": "P2Se3", "space_group": "P2_1/c", "share_of_atoms": 0.208, "formation_energy_eV_per_atom": -0.069, "structure_is_by_analogy": true}], "energy_above_that_mixture_meV_per_atom": 23}, "notes_on_the_results": {"notes": ["Through its 4 Se, Ga shares corners with 4 P. Through its 4 Se, P shares corners with 4 Ga.", "The formation energy is relative to α-Ga, black P (measured enthalpies usually start from red P or else from white P, which lies higher) and trigonal Se.", "The crystal lies 51 meV per atom above another structure of this formula, one built by analogy with a form of GaPS₄, in space group P2_1/c. That structure has a formation energy of −0.347 eV per atom and 26.4 Å³ per atom, and is listed with 24 atoms in its primitive cell. On its own mesh of k-points, that structure's gap is 1.6 eV in r²SCAN+rVV10.", "No moments survive from a start with parallel spins.", "The band gap is indirect, from Γ to a point near k = (0, 0.75, 0). The least direct gap lies at a point near k = (0, 0.79, 0). Here k is in the reciprocal axes of the conventional cell."], "on_the_method": {"known_error": "On compounds with a large volume per atom in our tests, it missed measured formation enthalpies by 0.06 eV per atom and volumes by 1.7% on average. Its competing phases and elements may have used any of our builds. Put on one zero, their energies agreed within 0.13 meV per atom in nine of ten, but about one magnetic run in fifty ended in another state."}}, "run_times": {"relaxation_and_ground_state": ["The learned potential PET-MAD, first guess at the structure, which DFT may not use (12 atoms): 15 s on 4 vCPUs (Intel Xeon).", "r²SCAN+rVV10 single point, 2 runs (12 atoms): 46 s (144 k-points) and 49 s (32 k-points, spin-polarised) on 4 vCPUs (Intel Xeon).", "r²SCAN+rVV10 relaxation (12 atoms, 32 k-points, 7 steps): 32 s on 4 vCPUs (Intel Xeon).", "r²SCAN+rVV10 single point with band energies (12 atoms, 32 k-points, bands at 59 k-points): 15 s on 16 vCPUs (Intel Xeon).", "r²SCAN+rVV10 single point with band energies (12 atoms, 32 k-points, bands at 12 k-points): 35 s on 4 vCPUs (Intel Xeon).", "Together these used 16 vCPU-minutes."]}}